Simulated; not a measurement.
{"material": "amorphous Hf₅₀La₂₉Zr₂₁ oxynitride with 17% N", "family": "amorphous high-κ oxides", "design": {"base": "Hf", "second": "Zr", "second_percent": 21, "third": "La", "third_percent": 29, "fourth": null, "fourth_percent": 0, "nitrogen": 17}, "nominal_atomic_percent": {"Hf": 18.45, "La": 10.7, "N": 10.73, "O": 52.37, "Zr": 7.75}, "method": "One cell of this glass, which learned potentials quenched from the melt and DFT then relaxed. One cell's values scatter about the glass's. Springs kept the hot anions from pairing. So fast a quench leaves more disorder than a real glass has, and the composition may really crystallise or unmix. VASP then calculated the cells in r²SCAN+rVV10 at one k-point, without spin. A cell counts as relaxed if no force is over 0.15 eV/Å. A learned potential proposes how the ions follow a strain or a field, and directions in which it slides are pinned. That can leave one cell's modulus a fifth too high. The moduli are Voigt's averages, an upper bound. Neighbours are counted within 1.32 times the cation's usual distance to its three nearest anions, and their means are over the cations. The mean bond length averages each kind of bond's median. The formation energy is from the elements' crystals and molecules, whose runs had their own cutoff and k-meshes, with no correction. The electrons' responses are plain r²SCAN's. The spectrum is of independent electrons on a finer mesh, with the empty bands raised by HSE06's shift. Tauc's line is fitted where α is 30,000 to 200,000 per cm, and no gap is given where it ends well below the cells' lowest transitions. The index is at 633 nm, from ε∞ in a finite field, with that spectrum's dispersion.", "check_against_measurements": {"summary": "Against measurements on dense films and bulk glasses of oxides and oxynitrides, this method's mean error, and its root-mean-square error in a change, were: density 1% low and 5% (45 cases); Young's modulus 18% low and 21% (29 cases); index 1% high and 3% (34 cases); dielectric constant κ 3% low and 37% (76 cases); Tauc gap 13% low and 23% (31 cases, and 1 with no value). Over amorphous materials of all sorts, they were 1% high and 2% for 50 bond lengths, and 1% high and 13% for 53 coordination numbers. No formation energy or thermal conductivity was compared.", "properties": {"density": {"bar": "met", "least_change_taken_as_resolved": "12%"}, "Young's modulus": {"bar": "missed, with an error in a change of 21% (23% among films), against a bar of 11% and 64% for predicting no change", "least_change_taken_as_resolved": "26%"}, "refractive index": {"bar": "missed, with an error in a change of 4.1% among films, against a bar of 3.5% and 19% for predicting no change", "least_change_taken_as_resolved": "7%"}, "dielectric constant κ": {"bar": "missed, with an error in a change of 37% (45% among films), against a bar of 15% and 90% for predicting no change", "least_change_taken_as_resolved": "57%"}, "Tauc gap": {"bar": "missed, with an error in a change of 23%, against a bar of 9% and 39% for predicting no change", "least_change_taken_as_resolved": "26%"}, "mean bond length": {"bar": "missed, with an error in a change of 2.7% among films, against a bar of 2% and 22% for predicting no change", "least_change_taken_as_resolved": "4%"}, "mean coordination number": {"bar": "missed, with an error in a change of 13% (15% among films), against a bar of 10% and 69% for predicting no change", "least_change_taken_as_resolved": "17%"}}}, "atoms_in_the_cell": {"Hf": 19, "La": 11, "N": 11, "O": 54, "Zr": 8}, "density_g_per_cm3": 7.83, "youngs_modulus_gpa": 117.763, "mean_coordination": 6.316, "mean_bond_length_angstrom": 2.246, "formation_energy_ev_per_atom": -3.374, "static_dielectric_constant": 23.865, "refractive_index": 2.249, "tauc_gap_ev": 3.894, "bulk_modulus_gpa": 130.814, "shear_modulus_gpa": 43.617, "electronic_dielectric_constant": 4.835, "hse06_gap_between_levels_at_gamma_ev": 3.877, "failures": [], "structure_from_the_learned_potential": {"cubic_cell_side_angstrom": 11.251, "positions_angstrom": {"Hf": [[10.392, 10.816, 3.187], [11.208, 3.198, 8.183], [2.532, 10.809, 5.306], [5.799, 11.249, 7.553], [11.132, 10.706, 8.284], [7.894, 1.616, 2.939], [5.228, 9.773, 10.193], [11.012, 9.834, 0.044], [2.285, 10.379, 2.141], [2.578, 8.998, 8.332], [8.212, 6.857, 11.114], [8.866, 5.762, 7.475], [2.9, 7.659, 0.642], [5.285, 1.119, 4.58], [7.985, 6.804, 3.974], [5.926, 3.647, 9.348], [8.269, 8.998, 8.737], [5.37, 8.395, 6.083], [0.833, 1.73, 0.157]], "La": [[3.354, 6.966, 4.022], [0.186, 6.588, 9.812], [2.609, 2.904, 3.542], [5.842, 4.63, 5.816], [8.116, 0.841, 10.456], [0.094, 8.491, 5.78], [7.178, 9.482, 2.015], [10.836, 7.301, 2.126], [6.163, 4.731, 1.638], [3.223, 2.022, 8.242], [10.361, 3.914, 2.229]], "N": [[1.547, 10.225, 7.092], [7.858, 7.16, 1.89], [4.49, 6.572, 6.239], [1.345, 9.001, 0.935], [1.368, 4.244, 7.129], [1.098, 10.114, 3.823], [1.465, 6.162, 0.79], [6.124, 1.975, 8.061], [8.729, 7.08, 8.949], [9.805, 5.423, 0.334], [7.138, 5.022, 10.575]], "O": [[5.454, 10.825, 0.573], [0.339, 3.481, 4.216], [9.761, 9.436, 7.327], [6.81, 10.528, 9.18], [3.593, 0.316, 3.627], [4.076, 3.039, 10.286], [9.117, 2.35, 8.9], [4.526, 2.898, 4.834], [4.123, 3.335, 1.622], [7.162, 8.868, 7.059], [0.031, 1.305, 7.455], [2.759, 0.829, 0.874], [10.16, 2.457, 0.197], [1.943, 7.353, 7.521], [9.532, 10.315, 9.739], [9.816, 5.716, 3.738], [4.065, 0.633, 6.406], [10.204, 11.082, 5.301], [4.644, 9.321, 7.85], [6.67, 8.423, 4.413], [6.109, 10.711, 5.564], [8.232, 0.41, 1.37], [8.167, 10.857, 3.722], [0.532, 0.202, 10.093], [3.577, 8.556, 10.202], [9.987, 1.621, 3.413], [6.26, 5.62, 3.743], [6.424, 2.395, 10.992], [1.615, 1.423, 5.216], [7.722, 6.177, 5.922], [8.096, 3.381, 2.058], [9.85, 3.258, 6.398], [10.14, 4.738, 8.911], [10.084, 7.996, 11.115], [0.755, 9.022, 9.383], [0.281, 0.205, 1.521], [1.426, 3.318, 1.31], [5.873, 1.419, 2.619], [3.637, 9.054, 5.214], [1.271, 2.798, 9.696], [2.604, 5.567, 9.595], [9.817, 9.503, 1.816], [6.944, 8.551, 10.674], [7.998, 0.264, 7.081], [0.994, 6.953, 4.282], [2.536, 4.948, 4.73], [9.344, 8.501, 4.501], [3.622, 8.734, 2.202], [10.601, 6.308, 6.582], [7.23, 2.095, 4.982], [7.41, 4.262, 7.791], [4.467, 4.184, 7.928], [4.156, 5.985, 0.922], [4.278, 0.153, 9.311]], "Zr": [[8.988, 4.005, 10.507], [10.932, 1.782, 5.35], [2.961, 5.531, 7.575], [2.771, 4.619, 0.217], [4.684, 1.613, 0.626], [8.222, 9.999, 5.567], [0.51, 5.173, 5.281], [7.991, 2.267, 7.133]]}}, "structure_relaxed_by_dft": {"cubic_cell_side_angstrom": 11.224, "positions_angstrom": {"Hf": [[10.364, 10.799, 3.169], [11.168, 3.195, 8.195], [2.551, 10.785, 5.291], [5.797, 11.215, 7.528], [11.121, 10.686, 8.263], [7.897, 1.625, 2.916], [5.206, 9.736, 10.161], [10.983, 9.808, 0.045], [2.286, 10.36, 2.131], [2.573, 8.951, 8.302], [8.152, 6.849, 11.082], [8.837, 5.744, 7.461], [2.874, 7.629, 0.616], [5.303, 1.112, 4.557], [7.966, 6.777, 3.972], [5.888, 3.645, 9.309], [8.266, 8.988, 8.702], [5.369, 8.372, 6.074], [0.832, 1.711, 0.16]], "La": [[3.399, 6.933, 3.962], [0.146, 6.556, 9.779], [2.616, 2.874, 3.552], [5.808, 4.609, 5.809], [8.078, 0.828, 10.415], [0.115, 8.47, 5.745], [7.125, 9.461, 2.027], [10.794, 7.297, 2.116], [6.125, 4.708, 1.64], [3.189, 1.986, 8.185], [10.366, 3.912, 2.217]], "N": [[1.565, 10.222, 7.08], [7.841, 7.158, 1.897], [4.474, 6.56, 6.258], [1.332, 8.956, 0.958], [1.34, 4.261, 7.122], [1.092, 10.108, 3.822], [1.425, 6.128, 0.779], [6.111, 1.963, 8.055], [8.715, 7.065, 8.93], [9.764, 5.408, 0.319], [7.089, 5.04, 10.552]], "O": [[5.461, 10.808, 0.562], [0.353, 3.463, 4.217], [9.743, 9.423, 7.299], [6.801, 10.485, 9.159], [3.595, 0.328, 3.609], [4.064, 3.026, 10.262], [9.106, 2.328, 8.885], [4.522, 2.871, 4.862], [4.102, 3.315, 1.622], [7.149, 8.859, 7.04], [0.069, 1.31, 7.452], [2.761, 0.826, 0.865], [10.142, 2.437, 0.205], [1.886, 7.341, 7.454], [9.517, 10.293, 9.721], [9.799, 5.691, 3.755], [4.076, 0.618, 6.387], [10.174, 11.06, 5.292], [4.642, 9.286, 7.845], [6.664, 8.409, 4.386], [6.104, 10.678, 5.531], [8.256, 0.415, 1.362], [8.152, 10.854, 3.71], [0.54, 0.209, 10.062], [3.549, 8.54, 10.168], [9.97, 1.634, 3.402], [6.227, 5.609, 3.726], [6.43, 2.429, 10.958], [1.642, 1.427, 5.248], [7.674, 6.177, 5.922], [8.09, 3.386, 2.014], [9.836, 3.244, 6.394], [10.07, 4.715, 8.904], [10.045, 7.977, 11.081], [0.764, 9.003, 9.362], [0.296, 0.189, 1.516], [1.411, 3.293, 1.331], [5.873, 1.422, 2.591], [3.646, 9.028, 5.182], [1.275, 2.822, 9.697], [2.636, 5.622, 9.602], [9.788, 9.477, 1.804], [6.893, 8.516, 10.648], [7.966, 0.264, 7.065], [1.022, 6.94, 4.241], [2.55, 4.933, 4.696], [9.333, 8.479, 4.472], [3.634, 8.725, 2.161], [10.561, 6.291, 6.555], [7.222, 2.099, 4.961], [7.377, 4.243, 7.771], [4.428, 4.155, 7.901], [4.09, 5.97, 1.054], [4.275, 0.155, 9.288]], "Zr": [[8.917, 3.973, 10.531], [10.926, 1.772, 5.352], [2.944, 5.535, 7.571], [2.741, 4.591, 0.254], [4.685, 1.605, 0.613], [8.217, 9.969, 5.545], [0.509, 5.174, 5.251], [7.982, 2.264, 7.108]]}}, "run_times": ["melt and quench on the learned potential PET-MAD-S 1.6 (with VASP's single points, to correct its pressure), 6 runs (100 to 103 atoms): 5,540 to 7,752 s each on 4 vCPUs (AMD EPYC, Intel Xeon).", "r²SCAN+rVV10 relaxation in VASP, 6 runs (100 to 103 atoms): 738 to 4,973 s each on 16 vCPUs (AMD EPYC).", "r²SCAN response to a field in VASP, 4 runs (103 atoms): 1,870 to 3,508 s each on 16 vCPUs (AMD EPYC, Intel Xeon).", "r²SCAN+rVV10 force constants in VASP, 4 runs (103 atoms): 678 to 2,569 s each on 16 vCPUs (AMD EPYC, Intel Xeon).", "r²SCAN+rVV10 elastic constants in VASP, 6 runs (100 to 103 atoms): 1,024 to 3,090 s each on 16 vCPUs (AMD EPYC, Intel Xeon).", "HSE06 levels in VASP, 4 runs (103 atoms): 283 to 346 s each on 16 vCPUs (AMD EPYC, Intel Xeon).", "r²SCAN optical spectrum in VASP, 4 runs (103 atoms): 690 to 1,267 s each on 16 vCPUs (AMD EPYC, Intel Xeon)."]}